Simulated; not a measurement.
{"formula": "Pd3Tl2S2", "space_group": "R-3m", "property": "phonon-limited electrical resistivity", "method": {"name": "Harmonic phonons and their coupling to the electrons by linear response in r²SCAN, without spin–orbit coupling, and then the Boltzmann equation, whose result our own script scales to the converged plasma energy", "program": "dft", "known_error": "In our tests it gave 0.35 to 1.6 times the measured resistivities of 37 compounds, and typically 0.85 times."}, "notes": ["The mesh of phonons stands for a supercell 12 Å wide. The electrons' smearing of 0.4 eV, with which the phonons were calculated, can hide a weak charge-density wave. For the sums over the Fermi surface, the phonons and their coupling were interpolated onto a much denser mesh.", "The resistivity that is given without an axis is the inverse of the conductivity's mean over directions, the mean free path is a mean too, and the plasma energy a root mean square.", "Spin fluctuations are left out, and if they are strong here they would add to the resistivity. Spin–orbit coupling is left out, which may matter with Tl.", "In our tests on 20 superconductors, λ in r²SCAN was typically 1.5 times the value inferred from experiment."], "caution": "Some of these results are doubtful; see the notes after them.", "structure": {"cell": {"a": 5.887, "c": 14.14}, "sites": [["Pd", "9d", 0.5, 0, 0.5], ["Tl", "3a", 0, 0, 0], ["Tl", "3b", 0, 0, 0.5], ["S", "6c", 0, 0, 0.2802]], "relaxed_in": "r²SCAN", "starting_structure": "a calculated one from the Materials Project"}, "values": {"resistivity_300K_microohm_cm": 67, "resistivity_by_axis_300K_microohm_cm": {"a": 65, "c": 70}, "resistivity_rise_300K_percent_per_K": 0.35, "resistivity_77K_microohm_cm": 14, "resistivity_of_8nm_wire_along_best_of_three_axes_300K_microohm_cm": 100, "current_weighted_mean_free_path_300K_nm": 4.7, "drude_lifetime_300K_fs": 8.9, "electronic_thermal_conductivity_by_wiedemann_franz_300K_W_per_m_K": 11, "plasma_energy_eV": 2.9, "plasma_energy_by_axis_eV": {"a": 2.9, "c": 2.7}, "root_mean_square_fermi_speed_1e6_m_per_s": 0.37, "states_of_both_spins_at_fermi_level_per_eV_per_atom": 0.46, "electron_phonon_coupling_lambda": 0.44, "transport_electron_phonon_coupling": 0.48, "phonon_energy_below_which_half_of_the_transport_coupling_lies_meV": 8.3, "phonon_energy_below_which_half_of_the_resistivity_at_77K_lies_meV": 7.4}, "ground_state": {"method": "r²SCAN", "program": "dft", "energy_above_hull_meV_per_atom": 0, "magnetic_order": "none"}, "notes_on_the_results": {"notes": ["The density of states is averaged over much less than 0.1 eV, and a mean over that range differs from it.", "In μΩ cm, the resistivity is 1207 times the transport coupling, λ_tr, over the square of the plasma energy in eV, times 0.97 for how fully 300 K excites the phonons, and times 0.98 for the rest: the current favours the states that scatter least, and the bands change within kT of the Fermi level. The rise with temperature and the value at 77 K are by Ziman's formula, which at 77 K lay 10 to 80% above the full Boltzmann equation in our tests.", "The wire is a square one along a, the best of three directions at right angles, whose walls scatter every electron diffusely. Wires in other directions may differ: in our two tests on cubic metals, they gave up to 7% more in NiAl, and about twice as much in ReO₃.", "The mean free path isn't scaled to the converged plasma energy, and its convergence with the mesh for the Fermi surface wasn't checked. With an eighth of the points on the mesh for the Fermi surface, the resistivity comes out 2% higher, and changes by up to 3% along single directions, and the wire's differs by 2%. The full mesh's density of states is within 3% of the converged one. The phonons' own mesh wasn't refined."]}, "run_times": {"this_property": ["r²SCAN single point, 2 runs (7 atoms): 5 s (4×4×4 k-mesh) and 15 s (676 k-points) on 4 vCPUs (Intel Xeon).", "r²SCAN relaxation (7 atoms, 7×7×7 k-mesh, 2 steps): 10 s on 4 vCPUs (Intel Xeon 6975P-C).", "r²SCAN DFPT electron–phonon coupling with its ground state, Boltzmann resistivity and Eliashberg equations (7 atoms, 6×6×6 k-mesh, 2×2×2 q-mesh, 14×14×14 fine k- and q-mesh): 7.2 min on 60 vCPUs (AMD EPYC).", "Together these used 7.3 vCPU-hours."]}}